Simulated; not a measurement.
{"formula": "Sm3FeAlS7", "space_group": "P6_3", "property": "piezoelectric response", "method": {"name": "r²SCAN, from the Berry phases and stresses of strained cells, the Born charges and the vibrations at Γ, at 0 K, with those charges from Berry phases, and with the electronic permittivity in PBEsol+U (U = 3.5 eV on Fe), in its magnetic order and averaged over that order's domains", "program": "our DFT code", "known_error": "In our tests of r²SCAN on three crystals like wurtzite, d₃₃ was 2 to 20% from the measured one, and a soft crystal's coefficients, or those whose electrons' and atoms' parts largely cancel, can be much further off; none of those tests used our PAW files with 4f in the core or was on a magnet."}, "notes": ["The coefficients are the independent ones of one structural domain, in Voigt's notation, with x along a and y in the plane of a and b. e is for a held strain, and d for a free crystal. Both change sign in the inverted crystal.", "The remaining notes are on the crystal's structure and ground state.", "Sm is calculated as trivalent, with its 4f electrons held in the core, so their moment and levels are left out. Its PAW file is pslibrary's, regenerated with an added f projector that was set by agreement with VASP.", "Sm's empty 4f level may really lie below the conduction band, and narrow the gap.", "r²SCAN can choose the wrong magnetic order, or give one to a crystal that really has none."], "caution": "The crystal's structure or ground state is in some doubt; see the notes after the results.", "values": {"largest_longitudinal_e_C_per_m2": 1.12, "largest_longitudinal_d_pC_per_N": 18.6, "largest_shear_d_pC_per_N": 20.0, "size_of_hydrostatic_d_pC_per_N": 5.5, "largest_longitudinal_g_mV_m_per_N": 106, "largest_thickness_coupling_k2_percent": 8.0, "largest_shear_thickness_coupling_k2_percent": 6.0, "largest_clamped_film_e31f_C_per_m2": 0.65, "largest_harvesting_figure_GPa": 2.5, "e_C_per_m2": {"e14": -0.04, "e15": 0.11, "e31": 0.06, "e33": -1.12}, "d_pC_per_N": {"d14": -1.1, "d15": 3.1, "d31": 6.5, "d33": -18.6}, "elastic_constants_GPa": {"C11": 108, "C12": 42.8, "C13": 49.4, "C33": 95.0, "C44": 36.5}}, "structure": {"cell": {"a": 9.79, "c": 6.169}, "sites": [["Sm", "6c", 0.1528, 0.377, 0], ["Fe", "2a", 0, 0, 0.3202], ["Al", "2b", "1/3", "2/3", 0.4231], ["S", "2b", "1/3", "2/3", 0.784], ["S", "6c", 0.0935, 0.5714, 0.2738], ["S", "6c", 0.0985, 0.2347, 0.5797]], "relaxed_in": "r²SCAN", "starting_structure": "a calculated one from the Materials Project"}, "ground_state": {"method": "r²SCAN", "program": "our DFT code", "energy_above_hull_meV_per_atom": 3, "magnetic_order_without_4f_moments": "antiferromagnetic"}, "notes_on_the_results": {"notes": ["Perturbation theory here doesn't take r²SCAN with spin, so the electronic permittivity, on which k² and g rest in part, is PBEsol+U's. HSE06 gave no electronic permittivity. The electrons did not reach self-consistency. So PBEsol stood in for HSE06, with a U of 3.5 eV on Fe. In our tests PBEsol+U's value was 8 to 34% above HSE06's in seven magnets, and 81% in one with a narrow gap, so it doesn't compare well with another crystal's in HSE06.", "The longitudinal e is largest in size along c, at −1.12 C/m². Of that, −0.10 comes from the electrons with the atoms held, and −1.02 from the atoms' shifts, to which the vibration at 179 cm⁻¹ (60% S, 23% Sm and 16% Fe, by kinetic energy) gives −0.84.", "A plate's most nearly longitudinal thickness vibration has a coupling k² of up to 8.0%, with the plate's normal along c. Along it, the static permittivity with the cell held is 17.3, and the stiffness against stretching is 95 GPa. A shear thickness vibration's k² is up to 6.0%, with the normal along any direction 33° from c. Its motion is along (x, y, z) = (0.80, 0.01, −0.60) if the normal lies between x and z, with an e of 0.51 C/m² in size and a stiffness at zero field of 27.1 GPa. The static permittivity along that normal is 17.1.", "In a film that its substrate holds in the plane, the transverse coefficient e₃₁,f, which is the charge on its faces for a stretch in the plane, is up to 0.65 C/m² in size, with the film's normal along c. With that normal, e₃₁,f is +0.65 C/m² for any stretch in the plane. Of the +0.65, +0.07 comes from the electrons with the atoms held, and +0.58 from the atoms' shifts. The harvesting figure e₃₁,f²/ε is up to 2.5 GPa, with the normal along c, where the film's relative permittivity is 18.8.", "In size, the largest longitudinal d is 18.6 pC/N, along c. The largest voltage coefficient g of a plate with electrodes on its faces, which is d over the free crystal's permittivity, both along its normal, is 106 mV m/N, along c. The largest shear coefficient of any cut is 20.0 pC/N in size, with the field along any direction 34° from c, and the shear in a plane that contains the field. The hydrostatic coefficient, which is the polarisation that an equal pressure on all sides gives, is 5.5 pC/N in size. For a field along the polar axis, in whichever sense gives the larger result, the least of the three principal strain coefficients is −7.2 pC/N.", "A comparison in PBEsol, with a U of 3.5 eV on Fe, on the crystal relaxed again, gave no result. One of its runs stopped before its end. That relaxation, and any run in PBEsol with phonons or Berry phases, count in this record's times, but not in its values.", "The remaining notes are on the crystal's structure and ground state.", "A distortion to a lower symmetry strains the crystal by up to 0.5% and shifts atoms by up to 0.04 Å, which is averaged out in the structure that is given.", "Without a U, the gap in r²SCAN of a compound with moments on an open d shell can be several times too narrow."]}, "run_times": {"this_property": ["Our DFT code, r²SCAN finite-difference Γ-point phonons with their ground state (24 atoms, 48 k-points, spin-polarised): 3.8 h on 16 vCPUs (Intel Xeon).", "Our DFT code, r²SCAN single point with Berry-phase polarisation, 82 runs (24 atoms, spin-polarised): from 70 s (96 k-points) to 8.4 min (200 k-points) on 16 vCPUs, summing to 3.3 h.", "Our DFT code, HSE06 single point, with its SCF unconverged, 2 runs (24 atoms, 24 k-points, spin-polarised): 4.5 to 9.1 min each on 16 vCPUs (Intel Xeon).", "Our DFT code, PBEsol+U single point, 6 runs (24 atoms, spin-polarised): from 19 s (12 k-points, light settings) to 81 s (24 k-points) on 4 vCPUs, summing to 4.2 min.", "Our DFT code, PBEsol+U single point (24 atoms, 80 k-points, spin-polarised): 2.1 min on 16 vCPUs (Intel Xeon).", "Our DFT code, PBEsol+U search for the lowest filling of the orbitals, 3 runs (24 atoms, 9 k-points, spin-polarised, light settings): 31 to 54 s each on 4 vCPUs (Intel Xeon), summing to 2.0 min.", "Our DFT code, PBEsol+U single point with band energies, 4 runs (24 atoms, 80 k-points, spin-polarised): from 2.4 min (bands at 107 k-points) to 4.0 min (bands at 110 k-points) on 16 vCPUs, summing to 14 min.", "Our DFT code, PBEsol+U single point with band energies, 2 runs (24 atoms, 80 k-points, spin-polarised): 10 min (bands at 96 k-points) and 15 min (bands at 60 k-points) on 4 vCPUs (Intel Xeon).", "Our DFT code, PBEsol+U DFPT permittivity and Born charges with their ground state (24 atoms, 36 k-points, 288-point k-mesh for the field's response in a reduced basis, spin-polarised): 12 min on 32 vCPUs (Intel Xeon).", "Our DFT code, PBEsol+U relaxation, 2 runs (24 atoms, spin-polarised): 24 s (80 k-points, 2 steps) and 51 s (24 k-points, 13 steps) on one H100 GPU.", "Our DFT code, PBEsol+U DFPT Γ-point phonons, permittivity and Born charges with their ground state, unfinished (24 atoms, 36 k-points, spin-polarised): 2.0 h on 16 vCPUs (Intel Xeon).", "Together these used 162 vCPU-hours and 74 s of an H100."]}}